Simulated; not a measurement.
{"formula": "Ba2Sr6MnTi7O22", "space_group": "Cmm2", "property": "band gap", "method": {"name": "HSE06, without phonons or spin–orbit coupling", "program": "dft", "known_error": "In our tests on 44 magnetic insulators of 3d metals, HSE06 missed the measured gap, mostly an edge of absorption, by 0.7 eV on average, and was usually too wide."}, "notes": ["The remaining notes are on the crystal's structure and ground state.", "r²SCAN+U can choose the wrong magnetic order, or give one to a crystal that really has none."], "caution": "The crystal's structure or ground state is in some doubt; see the notes after the results.", "structure": {"cell": {"a": 11.183, "b": 11.233, "c": 7.792}, "sites": [["Ba", "4d", 0.2477, 0, 0.0012], ["Sr", "4d", 0.2575, 0, 0.4948], ["Sr", "4e", 0, 0.2567, 0.4949], ["Sr", "4e", 0, 0.2559, 0.0043], ["Mn", "2a", 0, 0, 0.2778], ["Ti", "2a", 0, 0, 0.7297], ["Ti", "2b", 0, 0.5, 0.2492], ["Ti", "2b", 0, 0.5, 0.7473], ["Ti", "4c", 0.25, 0.25, 0.2523], ["Ti", "4c", 0.25, 0.25, 0.7459], ["O", "2b", 0, 0.5, 0.4978], ["O", "2b", 0, 0.5, 0.9968], ["O", "4c", 0.25, 0.25, 0.4996], ["O", "4c", 0.25, 0.25, 0.9926], ["O", "8f", 0.122, 0.1236, 0.7386], ["O", "8f", 0.1231, 0.3756, 0.2509], ["O", "8f", 0.1239, 0.3745, 0.7433], ["O", "8f", 0.127, 0.1304, 0.2507]], "relaxed_in": "r²SCAN+U (U = 1.7 eV on Mn and 1.4 eV on Ti)", "starting_structure": "a calculated one from the Materials Project"}, "values": {"band_gap_eV": 1.24, "gap_type": null, "least_direct_gap_eV": null, "sizes_of_the_largest_moments_within_atomic_spheres_μB": {"Mn": 3.96}}, "ground_state": {"method": "r²SCAN+U", "program": "dft", "energy_above_hull_meV_per_atom": 64, "band_gap_eV": 0.65, "magnetic_order": "antiferromagnetic"}, "notes_on_the_results": {"notes": ["Whether the gap is direct is left open, since the calculated cell, of 76 atoms, is nearly 4 copies of a smaller one, whose bands it folds together.", "The remaining notes are on the crystal's structure and ground state.", "The lowest calculated mixture of competing phases rests on the fitted energy of Mn, with which that metal's compounds are usually off by 0.1 eV for each of its atoms, and seldom by over 0.3. Alloys and other metal-rich compounds of Mn are left out in r²SCAN+U, and one of them might lower the mixture.", "In rougher runs, whose k-points may differ, another magnetic order lies only 1.7 meV per Mn above the one that is given, and has a gap in r²SCAN+U that is about 0.5 eV narrower."]}, "run_times": {"this_property": ["HSE06 single point with band energies (76 atoms, 2×2×2 k-mesh, bands at 1 k-point, spin-polarised): 4.3 min on 32 vCPUs (Intel Xeon)."]}}